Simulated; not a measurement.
{"formula": "Cu2NiAsO6", "space_group": "C2/c", "property": "relaxed structure and formation energy", "method": {"name": "r²SCAN+U (U = 3 eV on Cu and 2.4 eV on Ni)", "program": "dft", "known_error": "On oxides, oxysalts and halides of mono- and divalent Cu in our tests, each left out of the fit of its elements' energies, it missed measured formation enthalpies by 0.02 eV per atom on average. Its competing phases and elements may have used any of our builds. Put on one zero, their energies agreed within 0.13 meV per atom in nine of ten, but about one magnetic run in fifty ended in another state."}, "notes": ["A learned potential took the relaxation's first steps, and DFT finished it. No distortion of lower symmetry was looked for, except any that an order of spins or orbitals brings, so the crystal may be unstable against one.", "The hull is built from a list of measured and predicted phases of these elements, in the same method. Most of those were relaxed by a learned potential and then loosely by DFT, which in a few left the potential's cell as it was.", "The energies of the metals with a U, and of O₂, F₂ and Cl₂, each have a shift that is fitted to measured formation enthalpies.", "A label such as O1 counts that element's sites, in the structure's order.", "The formation energy is relative to Cu's fitted energy, Ni's fitted energy, black As (not its usual form) and O₂'s fitted energy.", "Our list of phases has no other structure of this formula, so none was compared.", "In our tests on ten oxides and oxychlorides of divalent Cu, the gap in r²SCAN with a U missed measured ones by 0.4 eV on average, and was from 1.0 too narrow to 0.4 too wide.", "r²SCAN+U can choose the wrong magnetic order, or give one to a crystal that really has none.", "Where Cu is beyond divalent, the gap and the moments can be false: r²SCAN with a U gave both to LaCuO₃, whose films are paramagnetic metals (Wang et al., arXiv:2504.07369, 2025)."], "caution": "Some of these results are doubtful; see the notes after them.", "structure": {"cell": {"a": 9.624, "b": 8.345, "c": 4.977, "beta": 83.57}, "sites": [["Cu", "8f", 0.2269, 0.1318, 0.236], ["Ni", "4e", 0, 0.4201, 0.25], ["As", "4e", 0, 0.777, 0.25], ["O", "8f", 0.1108, 0.2685, 0.0342], ["O", "8f", 0.1047, 0.411, 0.5863], ["O", "8f", 0.1218, 0.0963, 0.585]], "relaxed_in": "r²SCAN+U (U = 3 eV on Cu and 2.4 eV on Ni)", "before_relaxation": {"source": "a calculated one from the Alexandria database", "space_group": "C2/c", "cell": {"a": 9.596, "b": 8.738, "c": 5.156, "beta": 97.25}, "sites": [["Cu", "8f", 0.1898, 0.0959, 0.297], ["Ni", "4e", 0, 0.4138, 0.25], ["As", "4e", 0, 0.763, 0.25], ["O", "8f", 0.1028, 0.2527, 0.0759], ["O", "8f", 0.1069, 0.4037, 0.6215], ["O", "8f", 0.1232, 0.0959, 0.6384]]}}, "values": {"formation_energy_eV_per_atom": -1.02, "energy_above_hull_meV_per_atom": 92, "band_gap_eV": 1.16, "gap_is_direct": false, "least_direct_gap_eV": 1.22, "density_g_per_cm3": 5.97, "volume_Å3_per_atom": 9.93, "magnetic_order": "antiferromagnetic", "kind_of_order_is_decided_in_this_method": true, "net_moment_μB_per_formula_unit": 0.0, "dimensions_of_bonding": 3, "is_polar": false, "nearest_neighbours_Å": {"As–O": 1.72, "Ni–O": 1.87, "Cu–O": 1.93}, "neighbours": {"Cu": "5 O at 1.93 to 2.32 Å [distorted CuO₅ square pyramid; 2 more O at 2.83 to 2.89 Å]", "Ni": "6 O (2 at 1.87, 2 at 1.91 and 2 at 2.05 Å) [NiO₆ octahedron, angles 79 to 98°]", "As": "6 O (2 at 1.72, 2 at 1.90 and 2 at 1.99 Å)", "O1": "1 As at 1.90 Å, 1 Ni at 1.91 Å and 2 Cu at 1.95 and 2.11 Å", "O2": "2 Ni at 1.87 and 2.05 Å, 1 Cu at 1.96 Å and 1 As at 1.99 Å", "O3": "1 As at 1.72 Å and 2 Cu at 1.93 and 2.32 Å"}, "shortest_distances_of_other_pairs_Å": {"Ni–Ni": 2.82, "Cu–Cu": 3.06, "Cu–Ni": 3.17}, "lowest_mixture_of_other_formulas": [{"formula": "Ni3(AsO4)2", "space_group": "Cmce", "share_of_atoms": 0.433, "formation_energy_eV_per_atom": -1.414, "structure_is_from": "the Materials Project"}, {"formula": "CuO", "space_group": "C2/c", "share_of_atoms": 0.3, "formation_energy_eV_per_atom": -0.813, "structure_is_from": "the Materials Project"}, {"formula": "Cu3(AsO4)2", "space_group": "P2_1/c", "share_of_atoms": 0.217, "formation_energy_eV_per_atom": -1.177, "structure_is_from": "the Materials Project"}, {"formula": "O2", "share_of_atoms": 0.05}], "energy_above_that_mixture_meV_per_atom": 92}, "notes_on_the_results": {"notes": ["The crystal's relaxation moved far from the starting structure.", "Through its 5 O, Cu shares edges with 1 Cu and 1 As, and corners with 2 Cu (Cu–O–Cu 102°), 4 Ni and 3 As. Through its 6 O, Ni shares edges with 2 Ni and 3 As, and corners with 8 Cu. Through its 6 O, As shares edges with 2 Cu and 3 Ni, and corners with 6 Cu.", "Occupations of the d shells' natural orbitals, out of 1 for each spin, with U = 3 eV on Cu and 2.4 eV on Ni: Cu, majority 1.00, 0.99 × 4 and minority 1.00 × 2, 0.99 × 2, 0.34; Ni, majority 1.00 × 2, 0.99, 0.98, 0.64 and minority 0.99 × 3, 0.36, 0.24.", "The electrons with a U may settle in several states, and this is the lowest that a search found in this cell.", "The band gap is indirect, from a point near k = (0, 0.57, 0.5) to the zone-boundary point k = (0.5, 0.5, 0). The least direct gap lies at a point near k = (0, 0.57, 0.5). Here k is in the reciprocal axes of the conventional cell."]}, "run_times": {"relaxation_and_ground_state": ["The learned potential PET-OMat, first guess at the structure, which DFT may not use (20 atoms): 12 s on 4 vCPUs (AMD EPYC).", "r²SCAN+U single point, 7 runs (20 atoms): from 13 s (30 k-points, spin-polarised, light settings) to 33 s (48 k-points, spin-polarised) on 4 vCPUs (AMD EPYC), summing to 2.9 min.", "r²SCAN+U single point, 30 runs (spin-polarised): from 11 s (20 atoms, 96 k-points, light settings) to 40 s (20 atoms, 192 k-points) on 16 vCPUs, summing to 11 min.", "r²SCAN+U search for the lowest filling of the orbitals, 3 runs (20 atoms, 12 k-points, spin-polarised, light settings): 25 s to 3.0 min each on 4 vCPUs (AMD EPYC), summing to 4.2 min.", "r²SCAN+U relaxation, 4 runs (20 atoms, spin-polarised): from 13 s (90 k-points, 2 steps) to 1.7 min (196 k-points, 16 steps) on 16 vCPUs (AMD EPYC), summing to 3.9 min.", "r²SCAN+U single point with band energies, 3 runs (20 atoms, 192 k-points, spin-polarised): from 41 s (bands at 39 k-points) to 57 s (bands at 123 k-points) on 16 vCPUs (AMD EPYC), summing to 2.5 min.", "Together these used 5.2 vCPU-hours."]}}